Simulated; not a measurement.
{"formula": "BaSrZn2F8", "space_group": "I-4", "property": "lattice thermal conductivity", "of": {"temperature_K": 300}, "method": {"name": "the phonons' Boltzmann equation with three-phonon, four-phonon and isotope scattering, and wave-like tunnelling between branches, on forces from r²SCAN", "program": "The DFT code, phono3py 4.13 and FourPhonon 1.3, with our own scripts for the force constants", "known_error": "In our test of r²SCAN near 300 K on 7 crystals with such strongly damped phonons, it was typically a factor of 1.4 from the measured value, and mostly too low."}, "notes": ["Ba and Sr are ordered here on sites with like surroundings, over which a real sample may mix them at random. The conductivity is the ordered model's. Scattering by disorder is left out, so the disordered alloy's may be several times lower, above all where it mixes unlike masses.", "The conductivity is a mean over directions, for the perfect lattice as it is at 0 K, whether or not that survives to this temperature.", "The force constants were fitted to the forces in 118 randomly displaced supercells, with Born charges found by perturbation theory with r²SCAN.", "The strongest bonds set the cubic forces' share, which says little of a loosely held atom.", "The carriers' medians are weighted by the heat that each mode carries, and that of the free path needn't be the product of the other two. These medians follow whichever modes still carry the heat, so more scattering can raise them.", "Branches are counted from the lowest at each wavevector.", "The phonons' mesh has 810 wavevectors, and a listed mode's share of the heat is that of all its equivalent wavevectors together. The modes nearest Γ also stand for the longer waves that the mesh misses, so their shares, and those of the lowest frequencies, depend on the mesh. The four-phonon rates are sampled at random, so the lifetime and share of a mode that is scattered mostly that way can be far off.", "Tunnelling between branches is in the conductivity, and is left out of the shares of the heat and of the medians.", "An element's sites are numbered in the order in which the structure lists them.", "Wavevectors q are in the reciprocal axes of the conventional cell.", "The remaining notes are on the crystal's structure and ground state.", "The gap of a halide in r²SCAN is typically 25 to 35% too narrow, by our tests."], "caution": "Some of these results are doubtful; see the notes after them.", "structure": {"cell": {"a": 5.549, "c": 12.07}, "sites": [["Ba", "2a", 0, 0, 0], ["Sr", "2c", 0, 0.5, 0.25], ["Zn", "2b", 0, 0, 0.5], ["Zn", "2d", 0, 0.5, 0.75], ["F", "8g", 0.1422, 0.2528, 0.4136], ["F", "8g", 0.1651, 0.751, 0.828]], "relaxed_in": "r²SCAN", "starting_structure": "a calculated one from the Alexandria database"}, "values": {"conductivity_W_per_m_K": 1.2, "conductivity_by_axis_W_per_m_K": {"a": 1.3, "b": 1.3, "c": 1.1}, "isotopically_pure_conductivity_W_per_m_K": 1.2, "conductivity_in_100_nm_grains_W_per_m_K": 1.1, "conductivity_by_axis_within_one_100_nm_grain_W_per_m_K": {"a": 1.2, "b": 1.2, "c": 1.0}, "frequency_below_which_heat_is_carried_in_100_nm_grains_cm-1": {"50%": 44, "90%": 173}, "percent_of_heat_by_the_lowest_three_branches_in_100_nm_grains": 61, "lattice_thermal_diffusivity_mm2_per_s": 0.51, "isochoric_heat_capacity_MJ_per_m3_K": 2.38, "heat_carriers": {"median_free_path_nm": 5.9, "median_speed_km_per_s": 2.0, "median_lifetime_ps": 2.7, "percent_of_heat_capacity_that_carries_half_the_heat": 0.82}, "frequency_below_which_heat_is_carried_cm-1": {"50%": 37, "90%": 161}, "percent_of_heat_by_frequency_cm-1": {"0 to 25": 30, "25 to 50": 32, "50 to 75": 10, "75 to 100": 7, "100 to 125": 5, "125 to 150": 4, "150 to 175": 3, "175 to 200": 2, "200 to 225": 1, "225 to 250": 1, "over 250": 4}, "percent_of_heat_by_branch": {"1": 22, "2": 26, "3": 18, "4": 2, "5": 3, "6": 3, "7 to 36": 25}, "modes_that_carry_the_most_heat": [{"branch": 3, "at": "q = (1/9, 0, 0)", "equivalent_wavevectors": 4, "frequency_cm-1": 29, "speed_km_per_s": 4.5, "lifetime_ps": 8.1, "percent_of_heat": 4.9}, {"branch": 2, "at": "q = (1/9, 0, 0)", "equivalent_wavevectors": 4, "frequency_cm-1": 14, "speed_km_per_s": 2.3, "lifetime_ps": 25, "percent_of_heat": 4.1}, {"branch": 3, "at": "q = (0, 0, 1/5)", "equivalent_wavevectors": 2, "frequency_cm-1": 24, "speed_km_per_s": 4.2, "lifetime_ps": 19, "percent_of_heat": 3.8}, {"branch": 2, "at": "q = (1/9, 0, 1/5)", "equivalent_wavevectors": 8, "frequency_cm-1": 20, "speed_km_per_s": 2.3, "lifetime_ps": 15, "percent_of_heat": 3.7}, {"branch": 3, "at": "q = (1/9, 0, 1/5)", "equivalent_wavevectors": 8, "frequency_cm-1": 37, "speed_km_per_s": 4.1, "lifetime_ps": 4.4, "percent_of_heat": 3.6}, {"branch": 1, "at": "q = (1/9, 0, 0)", "equivalent_wavevectors": 4, "frequency_cm-1": 13, "speed_km_per_s": 2.5, "lifetime_ps": 16, "percent_of_heat": 3.0}, {"branch": 1, "at": "q = (1/9, 1/9, 0)", "equivalent_wavevectors": 4, "frequency_cm-1": 16, "speed_km_per_s": 2.9, "lifetime_ps": 14, "percent_of_heat": 2.9}, {"branch": 2, "at": "q = (1/9, 1/9, 1/5)", "equivalent_wavevectors": 8, "frequency_cm-1": 24, "speed_km_per_s": 2.2, "lifetime_ps": 11, "percent_of_heat": 2.3}], "heat_capacity_weighted_anharmonic_linewidth_percent_of_frequency": 7.8, "cubic_forces_at_classical_thermal_displacements_percent_of_harmonic": 27, "four_phonon_percent_of_heat_carrying_phonons_scattering": 24, "tunnelling_percent_of_conductivity": 41}, "ground_state": {"method": "r²SCAN", "program": "dft", "energy_above_hull_meV_per_atom": 45, "magnetic_order": "none"}, "notes_on_the_results": {"notes": ["The conductivity would be 22% higher without four-phonon scattering, and unchanged in the relaxation-time approximation.", "Our own correction for the longest sound waves, which phono3py's mesh samples poorly, gives 8% of the conductivity.", "The grains' walls are taken to scatter every phonon. The conductivity in grains includes 0.49 W/(m K) of tunnelling, which was calculated again with the walls' scattering added to the modes' widths. The values by axis within one grain include tunnelling.", "Tunnelling isn't calculated again for the mean values without four-phonon scattering and with one isotope of each element, but is held at 0.49 W/(m K).", "By the fitted force constants, the lowest optical mode at Γ is 57 cm⁻¹, moving the atoms mostly along c, with 57% of its kinetic energy on Zn (32% on Zn1 and 25% on Zn2) and 29% on F (18% on F1 and 10% on F2); and the lowest mode of the waves that double the cell, at q = (1/2, 0, 1/2), is 31 cm⁻¹, with 42% of its kinetic energy on F (30% on F1 and 12% on F2), 30% on Zn (16% on Zn2 and 14% on Zn1), 15% on Sr and 13% on Ba. Under 40 cm⁻¹ the fit can be off by tens of cm⁻¹, and can hide a weak instability. A mode can be low because its atoms are heavy, so these shares needn't show which atom is held most loosely.", "At 300 K its phonons are strongly damped. Heat then also shifts their frequencies, which is left out, and can change the value by a third or more.", "A separate calculation of its harmonic spectrum, by frozen waves, found no imaginary mode at its own wavevectors."]}, "run_times": {"this_property": ["Drawing of randomly displaced supercells: 1 s on 4 vCPUs (AMD EPYC).", "r²SCAN single point, 78 runs: from 9 s (36 atoms, 6 k-points) to 24 s (36 atoms, 12 k-points) on 4 vCPUs (AMD EPYC), summing to 22 min.", "r²SCAN single point, 44 runs: from 6 s (48 atoms, 2×2×2 k-mesh) to 15 s (60 atoms, 12 k-points) on 16 vCPUs (AMD EPYC), summing to 6.6 min.", "r²SCAN DFPT permittivity and Born charges with their ground state (12 atoms, 4×4×4 k-mesh, further k-points of its own for the field's response): 11 s on 16 vCPUs (AMD EPYC).", "phono3py and FourPhonon, phonon Boltzmann transport with three-phonon scattering and randomly sampled four-phonon processes, after a fit of force constants to given forces (12 atoms, 810 three-phonon q-points): 3.7 min on 16 vCPUs (AMD EPYC).", "Together these used 4.3 vCPU-hours."]}}